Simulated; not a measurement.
{"formula": "BiMgO(AsO4)", "space_group": "P-1", "property": "refractive index and optical absorption", "method": {"name": "r²SCAN with spin–orbit coupling, by independent particles, with the shift that would give HSE06's gap without the coupling, and without excitons, local fields or phonons", "program": "dft", "known_error": "In our tests it missed 15 measured gaps of compounds of Tl, Pb or Bi by 0.4 eV on average, mostly too low, and eight refractive indices were 4% too high."}, "notes": ["Each transition is smeared by 0.1 eV, which limits how well an onset is placed.", "The remaining notes are on the crystal's structure and ground state.", "With spin–orbit coupling a gap in r²SCAN is usually too narrow, so it needn't be nearer the real one than the gap without."], "structure": {"cell": {"a": 5.29, "b": 6.764, "c": 6.868, "alpha": 110.81, "beta": 107.95, "gamma": 95.86}, "sites": [["Bi", "2i", 0.0921, 0.2609, 0.0321], ["Mg", "2i", 0.331, 0.8656, 0.7295], ["As", "2i", 0.3425, 0.3161, 0.6127], ["O", "2i", 0.0814, 0.2751, 0.3742], ["O", "2i", 0.234, 0.1549, 0.7258], ["O", "2i", 0.2688, 0.9998, 0.0477], ["O", "2i", 0.3721, 0.7394, 0.4277], ["O", "2i", 0.4181, 0.5832, 0.7921]], "relaxed_in": "r²SCAN", "starting_structure": "a guess, made by putting other elements into another crystal's structure, and relaxing or resizing it with learned potentials"}, "values": {"refractive_index_at_long_wavelengths": 1.91, "electronic_permittivity": 3.65, "refractive_index_at_589_nm": 1.96, "refractive_index_at_589_nm_by_polarisation": {"at 54° from b": 1.92, "at 54° from a": 1.94, "at 42° from a": 2.02}, "birefringence_at_long_wavelengths": 0.083, "birefringence_at_589_nm": 0.091, "abbe_number": 25, "onset_of_direct_absorption_at_1_per_μm_eV": 4.71, "onset_above_band_gap_eV": 0.14, "onset_of_direct_absorption_at_10_per_μm_eV": 5.03, "direct_absorption_at_589_nm_per_μm": 0, "efficiency_of_an_ideal_solar_cell_0.5_μm_thick_by_direct_absorption_percent": 0.0}, "ground_state": {"method": "r²SCAN", "program": "dft", "energy_above_hull_meV_per_atom": 0, "magnetic_order": "none"}, "notes_on_the_results": {"notes": ["Every transition is moved up by 0.80 eV, which without the coupling would make the least direct gap 5.00 eV, as in HSE06. The coupling narrows r²SCAN's least direct gap by 0.30 eV, to 3.90 eV, which the shift makes 4.70 eV. It narrows r²SCAN's band gap by 0.28 eV, and the same change turns the 4.85 eV in HSE06 into 4.57 eV.", "Some polarisation reaches 1 per μm at 4.70 eV, and at 4.81 eV all of them do, a spread of 0.11 eV. The first polarisation lies at 38° from c and the last at 52° from b, 89° apart.", "Up to 12 eV, the mean ε₂, smoothed, has peaks of 4.7 at 5.5 eV, 4.3 at 6.7 eV, 4.2 at 7.4 eV and 3.0 at 11.0 eV.", "Without the coupling, by the same functional and shift, absorption would reach 1 per μm at 5.11 eV, which is 0.26 eV above its band gap of 4.85 eV; the spread between polarisations would be 0.26 eV; the index at 589 nm would be 1.99; the Abbe number would be 30.9; a film's efficiency would be 0.0%.", "The remaining notes are on the crystal's structure and ground state.", "Without spin–orbit coupling, a wide gap in r²SCAN of an oxide of Bi is typically within about 10% of the measured edge of absorption."]}, "run_times": {"this_property": ["r²SCAN single point (16 atoms, 48 k-points): 12 s on 4 vCPUs (AMD EPYC).", "HSE06 single point with band energies (16 atoms, 36 k-points, bands at 10 k-points): 34 s on 16 vCPUs (AMD EPYC).", "r²SCAN+SOC single point with band energies (16 atoms, 48 k-points, with a search for the band edges over many further k-points): 17 s on 16 vCPUs (AMD EPYC).", "r²SCAN+SOC single point with independent-particle optics (16 atoms, 120 k-points, 960-point k-mesh for the optics, 94 empty bands): 36 min on 16 vCPUs (AMD EPYC).", "r²SCAN single point with independent-particle optics (16 atoms, 120 k-points, 960-point k-mesh for the optics, 47 empty bands): 3.0 min on 16 vCPUs (AMD EPYC).", "r²SCAN single point with independent-particle optics (16 atoms, 80 k-points, 47 empty bands): 22 min on 4 vCPUs (AMD EPYC).", "Together these used 12 vCPU-hours."]}}